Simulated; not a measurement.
{"formula": "MgSiAs2", "space_group": "I-42d", "property": "relaxed structure and formation energy", "method": {"name": "r²SCAN", "program": "dft", "known_error": "On compounds other than oxides and halides in our tests, it missed measured formation enthalpies by 0.06 eV per atom and volumes by 1.6% on average. Its competing phases and elements may have used one too. Put on one zero, their energies agreed within 0.13 meV per atom in nine of ten, but about one magnetic run in fifty ended in another state."}, "notes": ["A learned potential took the relaxation's first steps, and DFT finished it. No distortion of lower symmetry was looked for, except any that an order of spins or orbitals brings, so the crystal may be unstable against one.", "The hull is built from a list of measured and predicted phases of these elements, in the same method. Most of those were relaxed by a learned potential and then loosely by DFT, which in a few left the potential's cell as it was.", "The formation energy is relative to hcp Mg, diamond Si and black As (not its usual form).", "Our list of phases has no other structure of this formula, so none was compared.", "The gap in r²SCAN is typically 20 to 30% too narrow, by our tests."], "values": {"formation_energy_eV_per_atom": -0.421, "energy_above_hull_meV_per_atom": 0, "cohesive_energy_eV_per_atom": 3.45, "band_gap_eV": 1.53, "gap_is_direct": true, "least_direct_gap_eV": 1.53, "density_g_per_cm3": 3.59, "volume_Å3_per_atom": 23.39, "magnetic_order": "none", "dimensions_of_bonding": 3, "is_polar": false, "nearest_neighbours_Å": {"Si–As": 2.36, "Mg–As": 2.62}, "neighbours": {"Mg": "4 As at 2.62 Å [MgAs₄ tetrahedron, angles 105 to 119°]", "Si": "4 As at 2.36 Å [SiAs₄ tetrahedron]", "As": "2 Si at 2.36 Å (115° apart) and 2 Mg at 2.62 Å"}, "shortest_distances_of_other_pairs_Å": {"Mg–Mg": 3.99, "Mg–Si": 3.99, "Si–Si": 3.99}, "lowest_mixture_of_other_formulas": [{"formula": "Mg3As2", "space_group": "Ia-3", "share_of_atoms": 0.417, "formation_energy_eV_per_atom": -0.794, "structure_is_from": "the Materials Project"}, {"formula": "SiAs", "space_group": "Cmc2_1", "share_of_atoms": 0.333, "formation_energy_eV_per_atom": -0.124, "structure_is_by_analogy": true}, {"formula": "SiAs2", "space_group": "Pbam", "share_of_atoms": 0.25, "formation_energy_eV_per_atom": -0.113, "structure_is_from": "the Materials Project"}], "energy_above_that_mixture_meV_per_atom": -21}, "measured": ["The measured optical gap is 1.83 eV, at an unstated temperature, taken here to be of the form with space group I-42d (quoted by Zhang et al., 2023).", "Measured: band gap 1.83 eV."], "structure": {"cell": {"a": 5.916, "c": 10.691}, "sites": [["Mg", "4a", 0, 0, 0], ["Si", "4b", 0, 0, 0.5], ["As", "8d", 0.2867, 0.25, 0.125]], "relaxed_in": "r²SCAN", "before_relaxation": {"source": "a calculated one from the Materials Project", "space_group": "I-42d", "cell": {"a": 5.912, "c": 10.701}, "sites": [["Mg", "4a", 0, 0, 0], ["Si", "4b", 0, 0, 0.5], ["As", "8d", 0.2862, 0.25, 0.125]]}}, "notes_on_the_results": {"notes": ["Through its 4 As, Mg shares corners with 4 Mg (Mg–As–Mg 99°) and 8 Si. Through its 4 As, Si shares corners with 8 Mg and 4 Si (Si–As–Si 115°).", "The relaxed crystal is itself among the listed phases, one from the Materials Project, and the Materials Project or the COD lists a sample in its space group.", "No moments survive from a start with parallel spins.", "The band gap is direct, at Γ."]}, "run_times": {"relaxation_and_ground_state": ["r²SCAN single point, 2 runs (8 atoms): 6 s (200 k-points) and 8 s (75 k-points, spin-polarised) on 4 vCPUs (AMD EPYC 9R45).", "r²SCAN relaxation (8 atoms, 75 k-points, 5 steps): 16 s on 4 vCPUs (Intel Xeon Platinum 8488C).", "r²SCAN single point with band energies, 2 runs (8 atoms, 75 k-points): 8 s (bands at 11 k-points) and 12 s (bands at 38 k-points) on 4 vCPUs (Intel Xeon 6975P-C).", "Together these used 3.3 vCPU-minutes."]}}